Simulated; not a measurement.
{"formula": "V2Ni3Rh3", "space_group": "Pmmm", "property": "electric field gradients and quadrupole couplings", "method": {"name": "r²SCAN", "program": "our DFT code", "known_error": "In our tests on 74 crystals, none a known magnet or with a U, 83 quadrupole couplings lay typically 10% from the measured ones, but small ones can be far off, and in four salts with nearly degenerate d orbitals Fe's Mössbauer splittings were mostly 1.6 to 3 times too large."}, "notes": ["The gradients are for atoms at rest. Vzz is the tensor's principal value of largest size. A coupling is the size of eQVzz/h, for the isotope's tabulated quadrupole moment Q (Stone, IAEA, INDC(NDS)-0833, 2021). A site's number counts its element's sites in the structure's order.", "The gradients are those of the magnetic state, whose order, uneven filling of the orbitals or slight distortion can give a site a gradient or an asymmetry that the structure's symmetry forbids. Where it makes a site's atoms differ, the largest is given. An NQR line leaves out the hyperfine field of that order, which would split it."], "caution": "Some of these results are doubtful; see the notes after them.", "structure": {"cell": {"a": 3.688, "b": 3.758, "c": 7.096}, "sites": [["V", "2q", 0, 0, 0.2477], ["Ni", "1e", 0, 0.5, 0], ["Ni", "2t", 0.5, 0.5, 0.2462], ["Rh", "1b", 0.5, 0, 0], ["Rh", "1d", 0.5, 0, 0.5], ["Rh", "1g", 0, 0.5, 0.5]], "relaxed_in": "r²SCAN", "starting_structure": "a calculated one from the Alexandria database"}, "values": {"sites": {"V": {"Vzz_1e21_V_per_m2": 0.62, "asymmetry": 0.91, "Vzz_axis": "along b", "isotope": "51V", "quadrupole_coupling_size_MHz": 0.776, "highest_NQR_line_MHz": 0.152}, "Ni1": {"Vzz_1e21_V_per_m2": -2.1, "asymmetry": 0.01, "isotope": "61Ni", "quadrupole_coupling_size_MHz": 8.23, "highest_NQR_line_MHz": 4.11}, "Ni2": {"Vzz_1e21_V_per_m2": -1.86, "asymmetry": 0.57, "isotope": "61Ni", "quadrupole_coupling_size_MHz": 7.28, "highest_NQR_line_MHz": 3.83}, "Rh1": {"Vzz_1e21_V_per_m2": -5.47, "asymmetry": 0.21}, "Rh2": {"Vzz_1e21_V_per_m2": -4.72, "asymmetry": 0.9}, "Rh3": {"Vzz_1e21_V_per_m2": 4.66, "asymmetry": 0.52}}}, "ground_state": {"method": "r²SCAN", "program": "our DFT code", "energy_above_hull_meV_per_atom": 19, "magnetic_order": "ferrimagnetic"}, "notes_on_the_results": {"notes": ["By Löwdin's projections, V's d orbitals hold 3.84 electrons, and dxy + dx²−y² − (dxz + dyz)/2 − dz² is +0.01, with z along the axis of Vzz. These counts move charge from anions to cations, so they compare only between sites with like neighbours, and to about 0.03 electron. A positive imbalance makes Vzz more positive, but uneven p orbitals, which aren't counted, often outweigh it.", "The gradient at Ni1 and Ni2 is less sure than the known error says. In our repeats of gradients over 0.3 × 10²¹ V/m² that passed our other checks, our DFT code's and VASP's sizes differed by over a quarter at 17 of 48 sites of Ni and 12 of 44 of Ir, against 4% of all others.", "At Ni1, Ni2, Rh1, Rh2 and Rh3, a coarser mesh of k-points may change the gradient by up to a quarter, or by 0.04 × 10²¹ V/m² where it is small.", "Where the asymmetry is near 1, Vzz's sign and axis say little.", "The remaining notes are on the crystal's structure and ground state.", "DFT often gives a metal weak moments that the real one lacks, so this one's may not be real."]}, "run_times": {"this_property": ["Our DFT code, r²SCAN single point with electric field gradients, 2 runs (8 atoms, spin-polarised): 64 s (1,872 k-points) and 2.3 min (3,840 k-points) on 16 vCPUs (AMD EPYC).", "Our DFT code, r²SCAN single point (8 atoms, 900 k-points, spin-polarised): 51 s on 16 vCPUs (AMD EPYC).", "Together these used 67 vCPU-minutes."]}}